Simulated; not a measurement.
{"formula": "Cu2OsCl6", "space_group": "R-3", "property": "band gap", "method": {"name": "HSE06, without phonons or spin–orbit coupling", "program": "dft", "known_error": "In our one test on a magnet of a 4d or 5d metal HSE06's gap was about 2 eV wider than the measured one, and in 44 magnetic insulators of 3d metals it missed by 0.7 eV on average."}, "notes": ["Whether the gap is direct is judged in the zone of the magnetic cell, which is twice as large as the crystal's primitive cell and folds its bands.", "HSE06 with spin–orbit coupling isn't set up here for magnets.", "Spin–orbit coupling, which is left out, may change this gap.", "The remaining notes are on the crystal's structure and ground state.", "r²SCAN binds monovalent Cu in halides too weakly against divalent Cu and the metal, by 0.3 to 0.5 eV for each Cu atom in our tests against measurement. So it makes the real CuCl, CuBr and CuI unstable, and halides with less Cu too stable.", "Without a U, r²SCAN+rVV10 can turn an insulating oxide or halide with moments into a metal.", "The magnetic orders were compared without spin–orbit coupling, which is strong on Os, and can change which is lowest.", "r²SCAN+rVV10 can give a metal moments that are too large, or that the real one lacks, and can choose the wrong order."], "caution": "The crystal's structure or ground state is in some doubt; see the notes after the results.", "values": {"band_gap_eV": 1.05, "gap_type": "indirect", "least_direct_gap_eV": 1.21, "band_gap_with_spin_orbit_eV": null}, "structure": {"cell": {"a": 6.15, "c": 17.067}, "sites": [["Cu", "6c", 0, 0, 0.255], ["Os", "3a", 0, 0, 0], ["Cl", "18f", -0.0192, 0.2993, 0.9197]], "relaxed_in": "r²SCAN+rVV10", "starting_structure": "a calculated one, made by putting other elements into a structure from the Materials Project or the Crystallography Open Database and relaxing it with the learned potential PET-OMat"}, "ground_state": {"method": "r²SCAN+rVV10", "program": "dft", "energy_above_hull_meV_per_atom": 49, "band_gap_eV": 0.0, "band_gap_with_spin_orbit_eV": 0.0, "magnetic_order": "antiferromagnetic"}, "notes_on_the_results": {"notes": ["The structure was relaxed as a metal's, since r²SCAN+rVV10 leaves it no gap.", "The remaining notes are on the crystal's structure and ground state.", "In its magnetic order, a distortion strains the crystal by up to 0.6% and shifts atoms by up to 0.02 Å, which is averaged out in the structure that is given."]}, "run_times": {"this_property": ["HSE06 single point with band energies (18 atoms, 60 k-points, bands at 11 k-points, spin-polarised): 2.4 min on 32 vCPUs (Intel Xeon)."]}}